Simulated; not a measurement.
{"step": "SiH3SiH2* → SiH3* + SiH2*", "face": "Ni(111)", "about": "Part of a network of reactions for the thermal atomic layer deposition of Ni on itself. The slab was cut from the crystal at rev-vdW-DF2's lattice (a = 3.497 Å), and is 6.1 Å thick, with its lowest 50% of atoms held. It's a magnet in rev-vdW-DF2, with up to 0.7 μB on an atom, and the learned potentials that proposed its structures take no spin. In rev-vdW-DF2's tests of this slab with Cl, CO and an adatom, a finer k-mesh than the energies' moved an energy of adsorption by up to 0.01 eV (0.8%), a wider cell (where the site was the same) by 0.007 eV (0.4%), and more held layers by 0.01 eV (0.6%), where the percentages are of those energies' mean size. r²SCAN+rVV10 makes the clean slab a stronger magnet than rev-vdW-DF2 does (0.81 μB an atom against 0.65), and can stand apart on it: counted from CH₄ and H₂, it puts a C atom 0.48 eV higher, against at most 0.13 on the pure metals without spin.", "method": "Plane-wave PAW DFT in our DFT code. rev-vdW-DF2 made the structures and vibrations, from starts that learned potentials proposed, and r²SCAN+rVV10, optB88-vdW and RPBE are single points on those structures. optB88-vdW is close kin to rev-vdW-DF2, so their agreement shows little, and RPBE has no dispersion, so it binds large fragments too weakly. A star marks what is adsorbed. Each fragment is alone in its cell on a clean face, where a film that grows is crowded and rough. Energies are electronic, with no zero-point energy unless they say so. The slab is Ni64, with its lowest 32 atoms held, in a cell of 0.85 nm² by 27.5 Å, with a dipole correction. Its k-mesh is 2×2 shifted for structures and 3×3 shifted for energies, which are extrapolated from a Gaussian smearing of 0.2 eV. Each energy had a search for lower electronic states. rev-vdW-DF2's also tested for a magnet, and the other methods have spin only where it found one. Wavenumbers are with the slab held still, so by the reduced mass the stretch of a bond to one of its atoms is too low, by up to about half where that atom is much the lighter. Reactants and products are each at their lowest found, and apart, from runs that aren't among those timed here. Atoms count as bonded within 1.22 times the sum of their covalent radii plus 0.1 Å, and hollows of different stacking aren't told apart.", "search": "The learned potential PET-MAD began 36 scans and 80 guesses with the bonds half made, and refined the lowest. Another learned potential climbed from 32 copies of the lowest tops. DFT tried 2 of the lowest paths, and a lower one may exist. Moves between sites and conformers are taken to be faster than the step. One calculator jumped between all these structures, which is the likely cause of any warning on its trajectory's energy.", "known_errors": ["Against 15 barriers of small molecules on Ru, Rh, Ir and NiAl, derived from measurements (three are those of functionals that match molecular beams, one of them RPBE), the mean absolute error was 0.41 eV (46% of the mean size) in rev-vdW-DF2, 0.50 (55%) in r²SCAN+rVV10, 0.35 (39%) in optB88-vdW and 0.16 (18%) in RPBE. On average rev-vdW-DF2 put the 7 from the gas 0.56 eV (77%) too low, the 5 splittings on the surface 0.29 eV (31%) too low and the 3 recombinations 0.28 eV (22%) too high. In rev-vdW-DF2, 29 differences between them of over 0.2 eV (0.87 on average) were 58% off, and 86% had the right sign. So rev-vdW-DF2 missed our pass mark (0.2 eV and 25%, with differences under 50% off and 85% right in sign). RPBE met it. Trends between faces are barely tested. No measured case had a halogen, a precursor or a large ligand, or was on Mo or a silicide.", "A random 162 steps were searched again on PET-MAD alone, about three times as hard and from another seed. In rev-vdW-DF2 its top was over 0.1 eV lower (about 14% of a typical barrier) in 24, and that much higher in 11. Only 10 of the lower ones were converged saddles that lead to the products, and those were at most 0.5 eV lower.", "As a test of the program alone, VASP made r²SCAN+rVV10 single points on the same structures for 1099 steps of smaller fragments without spin. Its barriers differed from our DFT code's by a mean 0.004 eV (0.6% of their mean size), and by at most 0.03."], "outcome": "On the lowest proposed path DFT couldn't converge this step's saddle, so the barrier is only an estimate, which may be too high or too low. The top is no stationary point: DFT relaxed it with its reacting coordinates held where PET-MAD's path was highest, and with springs on any other bond within the adsorbate that was about to part. Its distances from the slab were held too, as a first relaxation slid away from that point or was otherwise unsound. ", "reaction_energy_eV": {"rev-vdW-DF2": -1.28, "r²SCAN+rVV10": -1.36, "optB88-vdW": -1.13, "RPBE": -0.83, "range": "0.53 eV, 46% of their mean size (0.23 eV without RPBE)", "signs": "agree"}, "in_rev-vdW-DF2": {"apart": {"SiH3SiH2*": "Si to 3 Ni; H to 1 Ni (×2)", "SiH2*": "Si to 3 Ni; H to 1 Ni", "SiH3*": "Si to 3 Ni; H to 1 Ni (×2)"}, "at_the_top": {"bonds_to_the_slab_Å": {"Si1–Ni(s)": [2.14, 2.2, 2.22], "H2–Ni(s)": [1.57], "H3–Ni(s)": [1.71]}, "own_bonds_Å": {"Si1–H2": 1.78, "Si1–H3": 1.62, "Si1–Si4": 2.4, "Si4–H5": 1.5, "Si4–H6": 1.54, "Si4–H7": 1.49}, "bader_charge_e": 0.31, "bader_charges_e": {"Si1": 0.99, "H2": -0.31, "H3": -0.49, "Si4": 2.0, "H5": -0.63, "H6": -0.6, "H7": -0.63}, "work_function_eV": {"clean": 5.33, "with_it": 4.64}, "d_band_centre_of_the_bonded_atoms_when_clean_eV": -1.46, "moment_of_the_cell_μB": {"clean": 41.45, "with_it": 39.99}, "largest_move_of_a_slab_atom_Å": 0.17, "wavenumbers_cm-1": "63i 56 143 191 204 308 353 410 468 494 531 683 784 803 848 892 1463 1565 1760 2121 2161", "structure_Å": "Si1 0.00 0.00 1.62; H2 -0.71 1.59 1.22; H3 1.42 0.75 1.82; Si4 -1.87 -0.53 3.03; H5 -1.60 -1.37 4.24; H6 -2.68 -1.38 2.03; H7 -2.65 0.69 3.38; Ni(s) 0.10 -1.50 -0.01; Ni(s) -1.24 0.72 0.03; Ni(s) 1.43 0.70 0.10"}}, "notes": ["Past the top further bonds part, to give SiH* + 4 H* + Si*, so the path doesn't end at the equation's products, and any backward rate follows only from detailed balance."], "run_times": ["a search for a fragment's poses with the learned potential PET-MAD (71 atoms): 293 s on 16 vCPUs (AMD EPYC).", "a search for a step's saddles with the learned potential PET-MAD (71 atoms): 2,946 s on 16 vCPUs (AMD EPYC).", "rev-vdW-DF2 search for a saddle and its ends in our DFT code, with the learned potential PET-MAD choosing the steps (71 atoms): 9,636 s on 16 vCPUs (Intel Xeon).", "rev-vdW-DF2 relaxation of a slab in our DFT code (64 atoms): 78 s on 16 vCPUs (AMD EPYC).", "rev-vdW-DF2 single point on a slab in our DFT code, with a search for lower electronic states, 3 runs (64 to 71 atoms): 209 to 412 s each on 16 vCPUs (AMD EPYC, Intel Xeon).", "r²SCAN+rVV10 single point on a slab in our DFT code, with a search for lower electronic states, 2 runs (64 to 71 atoms): 792 to 1,833 s each on 16 vCPUs (Intel Xeon).", "optB88-vdW single point on a slab in our DFT code, with a search for lower electronic states, 2 runs (64 to 71 atoms): 193 to 243 s each on 16 vCPUs (AMD EPYC).", "RPBE single point on a slab in our DFT code, with a search for lower electronic states, 2 runs (64 to 71 atoms): 162 to 195 s each on 16 vCPUs (AMD EPYC).", "searches for saddles and their ends with a learned potential, and not DFT (71 atoms): 30 s on one shared H100.", "rev-vdW-DF2 relaxation of a held top in our DFT code, with the learned potential PET-MAD choosing the steps (71 atoms): 399 s on 16 vCPUs (Intel Xeon).", "rev-vdW-DF2 force constants of an adsorbate by finite differences in our DFT code, 2 runs (71 atoms): 539 to 861 s each on 16 vCPUs (AMD EPYC, Intel Xeon)."]}